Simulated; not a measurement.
{"formula": "TiNbFeCo", "space_group": "F-43m", "property": "plasma frequency and Fermi velocity", "method": {"name": "r²SCAN", "program": "The DFT code and BoltzTraP2 26.3.1", "known_error": "In our tests on 28 metals, its plasma frequencies missed the measured ones by 13% in the median and were mostly too high, most of all in the magnets Fe and FeSn, at 1.7 and 2.6 times the measured."}, "notes": ["BoltzTraP2 interpolated the bands from 120 irreducible k-points. The sums over the Fermi surface are at 300 K, without spin–orbit coupling. The plasma frequency is Drude's, unscreened. All electrons are taken to have one mean free path λ, which isn't calculated. Correlations that make electrons heavier are left out.", "These are the figures of the magnetic order that is given, and can change much with that order.", "The remaining notes are on the crystal's structure and ground state.", "r²SCAN puts the magnetic metals Cr, Fe and Co too low in energy beside many of their compounds, so one that has been made can seem unstable, most of all where that element is among its competing phases.", "r²SCAN can give a metal moments that are too large, or that the real one lacks, and can choose the wrong order."], "structure": {"cell": {"a": 6.063}, "sites": [["Ti", "4a", 0, 0, 0], ["Nb", "4b", 0.5, 0.5, 0.5], ["Fe", "4c", 0.25, 0.25, 0.25], ["Co", "4d", 0.75, 0.75, 0.75]], "relaxed_in": "r²SCAN", "starting_structure": "a calculated one from the Alexandria database"}, "values": {"plasma_frequency_eV": 3.82, "rms_fermi_velocity_1e5_m_per_s": 3.28, "resistivity_times_mean_free_path_1e-16_ohm_m2": 12.2, "spin_polarisation_of_current_percent": 11}, "ground_state": {"method": "r²SCAN", "program": "dft", "energy_above_hull_meV_per_atom": 63, "magnetic_order": "ferromagnetic"}, "notes_on_the_results": {"notes": ["The mean plasma frequency is 2.85 eV for the majority spin and 2.55 eV for the minority spin, which add in squares. In these sums the two spins have 0.59 and 0.14 states per eV and atom, with root-mean-square velocities of 2.71 and 5.06 × 10⁵ m/s. With one relaxation time, the current's spin polarisation is 11%, in favour of the majority spin."]}, "run_times": {"this_property": ["r²SCAN single point with band energies, 3 runs (4 atoms, 16×16×16 k-mesh, spin-polarised): from 18 s (bands at 120 k-points) to 49 s (bands at 56 k-points) on 4 vCPUs, summing to 97 s.", "BoltzTraP2, band interpolation and Boltzmann transport, 2 runs (4 atoms, 7 bands): 7 s (56 irreducible k-points) and 9 s (120 irreducible k-points) on 4 vCPUs (AMD EPYC).", "Together these used 7.5 vCPU-minutes."]}}